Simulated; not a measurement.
{"formula": "Ag3TaS4", "space_group": "Pmn2_1", "property": "lattice thermal conductivity", "of": {"temperature_K": 600}, "method": {"name": "the phonons' Boltzmann equation with three-phonon, four-phonon and isotope scattering, and wave-like tunnelling between branches, on forces from r²SCAN", "program": "The DFT code, phono3py 4.13 and FourPhonon 1.3, with our own scripts for the force constants", "known_error": "In our tests near 300 K, some in PBEsol, crystals that were too anharmonic for this method or had imaginary modes came out at 0.3 to 4 times the measured value."}, "notes": ["The crystal is taken as perfectly ordered, and any mixing of its elements on one kind of site, as in a solid solution, would usually lower the conductivity, and greatly if their masses differ widely.", "An element's sites are numbered in the order in which the structure lists them.", "Wavevectors q are in the reciprocal axes of the conventional cell.", "The values leave out spin–orbit coupling.", "The remaining notes are on the crystal's structure and ground state.", "r²SCAN puts Cu's and Ag's filled d levels too high, so such a compound's gap is typically 0.6 to 1.1 eV too narrow, and can close."], "caution": "Some of these results are doubtful; see the notes after them.", "structure": {"cell": {"a": 7.914, "b": 6.961, "c": 6.814}, "sites": [["Ag", "2a", 0, 0.1523, 0], ["Ag", "4b", 0.2487, 0.3227, 0.4922], ["Ta", "2a", 0, 0.823, 0.5134], ["S", "2a", 0, 0.1313, 0.6295], ["S", "2a", 0, 0.8251, 0.1794], ["S", "4b", 0.2378, 0.6675, 0.6234]], "relaxed_in": "r²SCAN", "starting_structure": "a calculated one from the Open Quantum Materials Database"}, "values": {"conductivity_W_per_m_K": null}, "ground_state": {"method": "r²SCAN", "program": "dft", "energy_above_hull_meV_per_atom": 5, "magnetic_order": "none"}, "notes_on_the_results": {"notes": ["The conductivity isn't settled, since in displacements as large as thermal motion's at 600 K the cubic forces are 30.6% of the harmonic ones, and we trust force constants of the lattice at rest only up to 30%. The fitted force constants give no imaginary phonon.", "Its phonons' widths are on average 29.5% of their frequencies, counting none as over 100%, where we trust this perturbation theory only up to 8%. Without four-phonon scattering, whose calculated rates are unsure once they are so high, the mean width would be 12.0%. The solution itself came to 0.31 W/(m K), as a mean over directions. That and the figures below may be far off, and count as no values. In our tests, crystals that were too anharmonic mostly came out at 0.4 to 0.9 times their measured conductivities, but CuI at 4 times. The force constants were fitted to the forces in 86 randomly displaced supercells, with Born charges found by perturbation theory with r²SCAN.", "By direction, the solution came to 0.29 W/(m K) along a, 0.29 along b and 0.35 along c.", "The heat capacity is 1.73 MJ/(m³ K). In displacements as large as classical thermal motion's, the cubic forces are 31% of the harmonic ones. The strongest bonds set that figure, which says little of a loosely held atom. Over all the modes, most of which carry little heat, the phonons' widths are on average 29.5% of their frequencies, and would be 12.0% without four-phonon scattering. Four-phonon collisions make 51% of the scattering of those that carry the heat.", "Half of the heat is carried by phonons below 22 cm⁻¹, and nine tenths below 88, in a spectrum that reaches 430 and whose widest gap runs from 246 to 381. Half is carried by free paths of over 1.1 nm, in modes that hold 0.63% of the heat capacity. Half is carried by phonons that are faster than 1.1 km/s, and half by those that live longer than 0.97 ps. These medians follow whichever modes still carry the heat, so more scattering can raise them.", "By frequency, in steps of 25 cm⁻¹ from zero, the shares of the heat are 56, 16, 11, 9, 1, 0, 0, 1 and 1%, with 4% above 225. By branch, counted from the lowest at each wavevector, the first 6 carry 20, 26, 4, 1, 7 and 3%, and the other 42 together 39%.", "These are the 8 modes with the largest shares of the heat on this mesh of 441 wavevectors, each with its number of equivalent wavevectors, its frequency, speed and lifetime, and their joint share: branch 2 at q = (1/7, 0, 1/9), ×4, 12 cm⁻¹, 1.6 km/s, 7.5 ps, 4.6%; branch 2 at q = (1/7, 0, 0), ×2, 9 cm⁻¹, 1.4 km/s, 15 ps, 4.4%; branch 2 at q = (0, 1/7, 0), ×2, 9 cm⁻¹, 1.3 km/s, 15 ps, 4.1%; branch 5 at q = (0, 1/7, 0), ×2, 22 cm⁻¹, 2.8 km/s, 2.6 ps, 3.6%; branch 2 at q = (1/7, 1/7, 1/9), ×8, 14 cm⁻¹, 1.3 km/s, 3.8 ps, 3.0%; branch 1 at q = (1/7, 0, 1/9), ×4, 9 cm⁻¹, 1.2 km/s, 8.0 ps, 2.9%; branch 1 at q = (1/7, 0, 0), ×2, 7 cm⁻¹, 1.2 km/s, 13 ps, 2.8%; branch 5 at q = (0, 0, 1/9), ×2, 23 cm⁻¹, 4.0 km/s, 1.1 ps, 2.2%. The modes nearest Γ also stand for the longer waves that the mesh misses, so their shares, and those of the lowest frequencies, depend on the mesh. The four-phonon rates are sampled at random, so the lifetime and share of a mode that is scattered mostly that way can be far off.", "It would be 33% higher without four-phonon scattering, the same with one isotope of each element, and the same by relaxation times, which treat every collision as resisting the flow. Tunnelling between modes gives 80% of it, or 0.25 W/(m K), which is left out of the shares of the heat above. Our own correction for the longest sound waves, which phono3py's mesh samples poorly, gives 3% of the conductivity. In grains of 100 nm, whose walls scatter every phonon, it is 0.30 W/(m K), or 97% as much. That includes 0.25 W/(m K) of tunnelling, which was calculated again with the walls' scattering added to the modes' widths. Of the heat in those grains, tunnelling aside, half is carried below 23 cm⁻¹ and nine tenths below 92, and the lowest three branches carry 48%. With tunnelling, the conductivity within such a grain is 0.29 W/(m K) along a, 0.28 along b and 0.34 along c. Tunnelling isn't calculated again for the mean values without four-phonon scattering and with one isotope of each element, but is held at 0.25 W/(m K).", "By the fitted force constants, the lowest optical mode at Γ is 18 cm⁻¹, with 87% of its kinetic energy on Ag (81% on Ag2) and 13% on S; and the lowest mode of the waves that double the cell, at q = (0, 0, 1/2), is 15 cm⁻¹, moving the atoms mostly along a, with 76% of its kinetic energy on Ag (49% on Ag1 and 27% on Ag2) and 15% on S (14% on S3). Under 40 cm⁻¹ the fit can be off by tens of cm⁻¹, and can hide a weak instability. A mode can be low because its atoms are heavy, so these shares needn't show which atom is held most loosely.", "At 600 K its phonons are strongly damped. Heat then also shifts their frequencies, which is left out, and can change the value by a third or more.", "A separate calculation of its harmonic spectrum, by frozen waves, found no imaginary mode at its own wavevectors.", "The remaining notes are on the crystal's structure and ground state.", "The crystal lies 5 meV per atom above another structure of this formula, one built by analogy with a form of Cu₃TaS₄, in space group P-43m."]}, "run_times": {"this_property": ["Drawing of randomly displaced supercells: 2 s on 4 vCPUs (AMD EPYC).", "r²SCAN single point, 90 runs: from 6 s (64 atoms, 4 k-points) to 75 s (80 atoms, 12 k-points) on 16 vCPUs, summing to 33 min.", "r²SCAN DFPT permittivity and Born charges with their ground state (16 atoms, 48 k-points, further k-points of its own for the field's response): 70 s on 16 vCPUs (Intel Xeon).", "phono3py and FourPhonon, phonon Boltzmann transport with three-phonon scattering and randomly sampled four-phonon processes, after a fit of force constants to given forces (16 atoms, 441 three-phonon q-points): 2.9 min on 16 vCPUs (AMD EPYC).", "Together these used 9.8 vCPU-hours."]}}